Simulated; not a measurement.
{"formula": "NaLaNiH6", "space_group": "P3m1", "property": "band gap", "method": {"name": "HSE06, without phonons or spin–orbit coupling", "program": "dft", "known_error": "In our tests on 44 magnetic insulators of 3d metals, HSE06 missed the measured gap, mostly an edge of absorption, by 0.7 eV on average, and was usually too wide."}, "notes": ["Whether the gap is direct is judged in the zone of the magnetic cell, which is 4 times as large as the crystal's primitive cell and folds its bands.", "HSE06 can open a false gap in a magnetic chalcogenide, pnictide or intermetallic compound of V, Cr, Fe, Co or Ni that is really a metal, or make a real gap far too wide: in one of our tests three times the measured one.", "The remaining notes are on the crystal's structure and ground state.", "r²SCAN can choose the wrong magnetic order, or give one to a crystal that really has none."], "caution": "The crystal's structure or ground state is in some doubt; see the notes after the results.", "values": {"band_gap_eV": 1.87, "gap_type": "indirect", "least_direct_gap_eV": 2.01}, "structure": {"cell": {"a": 4.921, "c": 4.199}, "sites": [["Na", "1a", 0, 0, 0], ["La", "1b", "1/3", "2/3", 0.4925], ["Ni", "1c", "2/3", "1/3", 0.7835], ["H", "3d", 0.4987, 0.5013, 0.9887], ["H", "3d", 0.8234, 0.1766, 0.5515]], "relaxed_in": "r²SCAN", "starting_structure": "a calculated one from the Alexandria database"}, "ground_state": {"method": "r²SCAN", "program": "dft", "energy_above_hull_meV_per_atom": 55, "band_gap_eV": 0.67, "magnetic_order": "antiferromagnetic"}, "notes_on_the_results": {"notes": ["The remaining notes are on the crystal's structure and ground state.", "A non-collinear magnetic order, of which none was calculated, is likely to be lower.", "In its magnetic order, a distortion strains the crystal by up to 0.4% and shifts atoms by up to 0.03 Å, which is averaged out in the structure that is given."]}, "run_times": {"this_property": ["HSE06 single point with band energies (36 atoms, 36 k-points, bands at 11 k-points, spin-polarised): 4.1 min on 16 vCPUs (Intel Xeon)."]}}